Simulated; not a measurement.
{"formula": "CaTeO4", "space_group": "Pbcn", "property": "Raman spectrum", "method": {"name": "harmonic modes at Γ, from force constants, Born charges and Raman tensors by perturbation theory in r²SCAN, with Placzek's formula for a powder's areas at 532 nm and 300 K, off resonance", "program": "The DFT code, with our own scripts for the modes, their symmetries and their areas", "known_error": "In our tests on 40 insulators, half of 110 measured Raman lines were met within 1.4%, and nine in ten within 7%; the line of largest area was the one that is measured strongest in 8 of 10 crystals (whose spectra we took from memory), and no efficiency was set against a measured one."}, "notes": ["Strongest means of largest area. Widths aren't calculated, and a narrow line may stand taller.", "Only a few kinds of bond are examined in naming a mode's motion, so it may also stretch others.", "The values leave out spin–orbit coupling.", "The remaining notes are on the crystal's structure and ground state.", "The gap in r²SCAN is typically 20 to 30% too narrow, by our tests."], "caution": "The crystal's structure or ground state is in some doubt; see the notes after the results.", "structure": {"cell": {"a": 5.233, "b": 12.689, "c": 5.005}, "sites": [["Ca", "4c", 0, 0.1697, 0.25], ["Te", "4c", 0, 0.4278, 0.25], ["O", "8d", 0.2021, 0.4559, 0.572], ["O", "8d", 0.2198, 0.327, 0.1159]], "relaxed_in": "r²SCAN", "starting_structure": "a calculated one from the Materials Project"}, "values": {"lines_allowed_by_symmetry": 36, "strongest_line_cm-1": 791, "strongest_line_percent_of_area": 36, "strongest_line_efficiency_1e-9_per_cm_per_sr": 220, "total_efficiency_1e-9_per_cm_per_sr": 610, "lines": [{"frequency_cm-1": 84, "symmetry": "B3g", "area_percent_of_strongest": "<1", "kinetic_energy_and_motion": "Te 44%, O 39%, Ca 17%"}, {"frequency_cm-1": 86, "symmetry": "B1g", "area_percent_of_strongest": 5, "kinetic_energy_and_motion": "O 36%, Ca 34%, Te 30%"}, {"frequency_cm-1": 147, "symmetry": "B1g", "area_percent_of_strongest": "<1", "kinetic_energy_and_motion": "Ca 52%, Te 37%"}, {"frequency_cm-1": 163, "symmetry": "B3g", "area_percent_of_strongest": 2, "kinetic_energy_and_motion": "Ca 94%"}, {"frequency_cm-1": 166, "symmetry": "B1g", "area_percent_of_strongest": "<1", "kinetic_energy_and_motion": "O 57%, Ca 22%, Te 21%"}, {"frequency_cm-1": 170, "symmetry": "Ag", "area_percent_of_strongest": 21, "kinetic_energy_and_motion": "Ca 45%, Te 38%, O 17%"}, {"frequency_cm-1": 202, "symmetry": "B3g", "area_percent_of_strongest": "<1", "kinetic_energy_and_motion": "O 60%, Te 40%"}, {"frequency_cm-1": 205, "symmetry": "Ag", "area_percent_of_strongest": 4, "kinetic_energy_and_motion": "O 94%"}, {"frequency_cm-1": 205, "symmetry": "B3g", "area_percent_of_strongest": 2, "kinetic_energy_and_motion": "Ca 63%, Te 19%, O 19%"}, {"frequency_cm-1": 205, "symmetry": "B2g", "area_percent_of_strongest": "<1", "kinetic_energy_and_motion": "Te 45%, Ca 32%, O 24%"}, {"frequency_cm-1": 232, "symmetry": "B2g", "area_percent_of_strongest": 4, "kinetic_energy_and_motion": "O 95%"}, {"frequency_cm-1": 237, "symmetry": "B1g", "area_percent_of_strongest": 2, "kinetic_energy_and_motion": "Ca 58%, O 28%"}, {"frequency_cm-1": 274, "symmetry": "B2g", "area_percent_of_strongest": "<1", "kinetic_energy_and_motion": "Ca 56%, Te 32%"}, {"frequency_cm-1": 279, "symmetry": "B3g", "area_percent_of_strongest": 8, "kinetic_energy_and_motion": "O 79%"}, {"frequency_cm-1": 279, "symmetry": "B1g", "area_percent_of_strongest": "<1", "kinetic_energy_and_motion": "O 68%, Ca 25%"}, {"frequency_cm-1": 279, "symmetry": "Ag", "area_percent_of_strongest": 19, "kinetic_energy_and_motion": "Ca 52%, Te 38%"}, {"frequency_cm-1": 303, "symmetry": "B3g", "area_percent_of_strongest": "<1", "kinetic_energy_and_motion": "O 54%, Te 37%"}, {"frequency_cm-1": 304, "symmetry": "B1g", "area_percent_of_strongest": 2, "kinetic_energy_and_motion": "O 52%, Te 40%"}, {"frequency_cm-1": 330, "symmetry": "Ag", "area_percent_of_strongest": 3, "kinetic_energy_and_motion": "O 95%"}, {"frequency_cm-1": 340, "symmetry": "B2g", "area_percent_of_strongest": "<1", "kinetic_energy_and_motion": "O 92%"}, {"frequency_cm-1": 375, "symmetry": "B1g", "area_percent_of_strongest": "<1", "kinetic_energy_and_motion": "O 62%, Te 38%"}, {"frequency_cm-1": 383, "symmetry": "B3g", "area_percent_of_strongest": "<1", "kinetic_energy_and_motion": "O 62%, Te 33%"}, {"frequency_cm-1": 432, "symmetry": "Ag", "area_percent_of_strongest": 13, "kinetic_energy_and_motion": "O 96%"}, {"frequency_cm-1": 467, "symmetry": "B2g", "area_percent_of_strongest": 1, "kinetic_energy_and_motion": "O 94%; stretches Te–O"}, {"frequency_cm-1": 534, "symmetry": "Ag", "area_percent_of_strongest": 4, "kinetic_energy_and_motion": "O 97%; stretches Te–O"}, {"frequency_cm-1": 541, "symmetry": "B3g", "area_percent_of_strongest": "<1", "kinetic_energy_and_motion": "O 99%; stretches Te–O"}, {"frequency_cm-1": 545, "symmetry": "B1g", "area_percent_of_strongest": "<1", "kinetic_energy_and_motion": "O 99%; stretches Te–O"}, {"frequency_cm-1": 550, "symmetry": "B2g", "area_percent_of_strongest": "<1", "kinetic_energy_and_motion": "O 94%; stretches Te–O"}, {"frequency_cm-1": 656, "symmetry": "Ag", "area_percent_of_strongest": 64, "kinetic_energy_and_motion": "O 99%; stretches Te–O"}, {"frequency_cm-1": 659, "symmetry": "B2g", "area_percent_of_strongest": 1, "kinetic_energy_and_motion": "O 99%; stretches Te–O"}, {"frequency_cm-1": 684, "symmetry": "B1g", "area_percent_of_strongest": 2, "kinetic_energy_and_motion": "O 97%; stretches Te–O"}, {"frequency_cm-1": 684, "symmetry": "B3g", "area_percent_of_strongest": "<1", "kinetic_energy_and_motion": "O 97%; stretches Te–O"}, {"frequency_cm-1": 725, "symmetry": "B3g", "area_percent_of_strongest": 1, "kinetic_energy_and_motion": "O 89%; stretches Te–O"}, {"frequency_cm-1": 734, "symmetry": "B1g", "area_percent_of_strongest": 6, "kinetic_energy_and_motion": "O 89%; stretches Te–O"}, {"frequency_cm-1": 791, "symmetry": "Ag", "area_percent_of_strongest": 100, "kinetic_energy_and_motion": "O 91%; stretches Te–O"}, {"frequency_cm-1": 797, "symmetry": "B2g", "area_percent_of_strongest": 7, "kinetic_energy_and_motion": "O 91%; stretches Te–O"}], "optical_modes_by_where_symmetry_allows_them": {"Raman": "8Ag + 10B1g + 8B2g + 10B3g", "infrared": "9B1u + 7B2u + 9B3u", "neither Raman nor infrared": "8Au"}, "mean_electronic_permittivity": 3.26}, "ground_state": {"method": "r²SCAN", "program": "dft", "energy_above_hull_meV_per_atom": 0, "magnetic_order": "none"}, "notes_on_the_results": {"notes": ["In the vibration at 791 cm⁻¹, with the largest move of an atom taken as 0.1 Å, the first-order changes of length include −0.01 to +0.11 Å for Te–O (1.85 to 2.02 Å long, and changing most at 1.85) and −0.07 to −0.01 Å for Ca–O (2.35 to 2.40 Å long, and changing most at 2.35).", "For the three strongest lines, the sites with at least 15% of the kinetic energy are: O2 (91%) in the Ag line at 791 cm⁻¹; O1 (99%) in the Ag line at 656 cm⁻¹; Ca (45%) and Te (38%) in the Ag line at 170 cm⁻¹. An element's sites are numbered in the structure's order.", "A separate calculation of its harmonic spectrum, by frozen waves, found no imaginary mode at its own wavevectors.", "The remaining notes are on the crystal's structure and ground state.", "Learned potentials relaxed some other structures of this formula and put them higher, and DFT didn't calculate them, so one may still be lower."]}, "run_times": {"this_property": ["r²SCAN DFPT Γ-point phonons, permittivity and Born charges with their ground state (24 atoms, 32 k-points, further k-points of its own for the field's response): 62 s on 16 vCPUs (AMD EPYC).", "r²SCAN DFPT Raman tensors and χ⁽²⁾ with their ground state (24 atoms, 18 k-points, 50-point k-mesh for the density and further k-points of its own for the field's response): 1.9 min on 16 vCPUs (AMD EPYC).", "Together these used 46 vCPU-minutes."]}}